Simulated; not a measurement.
{"formula": "KMnThSe4", "space_group": "P2_1/m", "property": "Bader charges", "method": {"name": "r²SCAN+rVV10, with Bader's analysis of the density", "program": "our DFT code", "known_error": "In our tests on over 100 crystals, our DFT code's and VASP's mean charges of an element differed by 0.01 e in the median, and by about 0.3 e at most, in perchlorates, where our DFT code's match a calculation with all the electrons."}, "notes": ["Sites are numbered by element in the order of the structure's list, and are given only where an element's atoms differ by 0.05 e or more.", "A Bader charge is not an oxidation state: in a salt it's usually smaller, and in an alloy it also counts how the atoms share the space.", "Our own script averages the atoms' charges, and gives any maximum of the density on a bond between two like atoms of a non-metal or metalloid to those atoms.", "The values leave out spin–orbit coupling.", "The remaining notes are on the crystal's structure and ground state.", "Without a U, the gap in r²SCAN+rVV10 of a compound with moments on an open d shell can be several times too narrow.", "r²SCAN+rVV10 can choose the wrong magnetic order, or give one to a crystal that really has none."], "caution": "The crystal's structure or ground state is in some doubt; see the notes after the results.", "values": {"mean_charges_e": {"K": 0.82, "Mn": 1.02, "Th": 2.22, "Se": -1.01}, "charges_of_unlike_sites_e": {"Se1": -1.14, "Se2": -1.13, "Se3": -0.89}, "mean_basin_volumes_Å3": {"K": 21.5, "Mn": 13.7, "Th": 21.6, "Se": 33.7}}, "structure": {"cell": {"a": 7.211, "b": 6.079, "c": 9.227, "beta": 108.63}, "sites": [["K", "2e", 0.2371, 0.25, 0.4437], ["Mn", "2e", 0.7357, 0.25, 0.8085], ["Th", "2e", 0.2372, 0.25, 0.9367], ["Se", "2e", 0.9261, 0.25, 0.0847], ["Se", "2e", 0.9381, 0.25, 0.6454], ["Se", "4f", 0.4744, 0.5146, 0.782]], "relaxed_in": "r²SCAN+rVV10", "starting_structure": "a calculated one from the Alexandria database"}, "ground_state": {"method": "r²SCAN+rVV10", "program": "our DFT code", "energy_above_hull_meV_per_atom": 77, "magnetic_order": "antiferromagnetic"}, "notes_on_the_results": {"notes": ["The remaining notes are on the crystal's structure and ground state.", "In its magnetic order, a distortion shifts atoms by up to 0.01 Å, which is averaged out in the structure that is given."]}, "run_times": {"this_property": ["Our DFT code, r²SCAN+rVV10 single point with Bader charges (28 atoms, 60 k-points, spin-polarised): 1.7 min on 16 vCPUs (AMD EPYC)."]}}